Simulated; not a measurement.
{"formula": "Al2GeO5", "space_group": "P-1", "property": "point defect", "of": {"defect": "interstitial Al"}, "method": {"name": "HSE06 supercell at one k-point, with the atoms held where r²SCAN left them after a search in PBEsol, and corrected for its size", "program": "VASP 6.6.1, with our DFT code for the band gap and the permittivities, and pydefect 0.10.1 for the correction"}, "notes": ["Charges from +3 to +1 were calculated, in a supercell of 96 atoms whose images lie 9.8 Å apart. There, at one mean-value k-point, away from Γ, VASP relaxed eight defect structures with PBEsol, and then, with r²SCAN, the best at each charge that the defect held. A relaxation stops, often at its first step in the second functional, once it is predicted to gain under 4 meV more in the first or 8 meV in the second, and that gain is counted. One that runs out of steps may have up to 50 meV left. The size correction (after Kumagai and Oba) uses a static permittivity of 8.0 to 9.1 by axis.", "Each charge's spin was chosen at a k-point that splits degenerate levels, and in PBEsol unless another came close there, so a higher one may be the true one. Only its likeliest places were calculated, so a lower one may have been missed. Only the nearest neighbours are listed, so longer bonds may be left out.", "The remaining notes are on the crystal's structure and ground state.", "The gap in r²SCAN is typically 20 to 30% too narrow, by our tests."], "values": {"host_band_gap_eV": 6.04, "stable_charges": [3, 2, 1, 0], "further_charges_may_be_stable": true, "transition_levels": [{"charges": "+3/+2", "above_valence_band_eV": 2.74, "below_conduction_band_eV": 3.3}, {"charges": "+2/+1", "above_valence_band_eV": 3.61, "below_conduction_band_eV": 2.43}, {"charges": "+1/0", "above_valence_band_eV": 5.96, "below_conduction_band_eV": 0.08, "kind": "shallow donor"}]}, "structure": {"cell": {"a": 5.641, "b": 7.262, "c": 8.03, "alpha": 73.91, "beta": 89.86, "gamma": 78.86}, "sites": [["Al", "2i", 0.0446, 0.3177, 0.2971], ["Al", "2i", 0.1409, 0.9025, 0.3898], ["Al", "2i", 0.3392, 0.1078, 0.0885], ["Al", "2i", 0.4484, 0.7083, 0.6974], ["Ge", "2i", 0.2059, 0.7015, 0.066], ["Ge", "2i", 0.309, 0.2944, 0.6679], ["O", "2i", 0.048, 0.2918, 0.0597], ["O", "2i", 0.0583, 0.2833, 0.5475], ["O", "2i", 0.1367, 0.8826, 0.631], ["O", "2i", 0.1639, 0.8989, 0.159], ["O", "2i", 0.2519, 0.5117, 0.7326], ["O", "2i", 0.258, 0.4882, 0.2438], ["O", "2i", 0.3215, 0.1185, 0.3183], ["O", "2i", 0.3732, 0.1029, 0.8625], ["O", "2i", 0.4425, 0.7256, 0.4607], ["O", "2i", 0.4465, 0.7171, 0.9284]], "relaxed_in": "r²SCAN", "starting_structure": "a guess, made by putting other elements into another crystal's structure, and relaxing or resizing it with learned potentials"}, "ground_state": {"method": "r²SCAN", "program": "our DFT code", "energy_above_hull_meV_per_atom": 0, "magnetic_order": "none"}, "notes_on_the_results": {"notes": ["VASP then ran HSE06 on three of the defect's structures and on the perfect cell, with the atoms held. Those are the states that were stable in r²SCAN or might become so, and the hybrid hasn't tested any other charge. The valence-band top is the perfect cell's highest level, moved by r²SCAN's step from its k-point to the true top, and the gap of 6.0 eV is HSE06's by our DFT code.", "As the Fermi level rises through the gap, the defect's charge goes from +3 to +2, then +1, then 0. (+3/+2) lies 2.74 eV above the valence-band top and 3.30 eV below the conduction-band bottom. (+2/+1) lies 3.61 eV above the valence-band top and 2.43 eV below the conduction-band bottom. (+1/0) is shallow: no supercell had that charge, and a hydrogen-like model with a calculated band mass of 0.43 free-electron masses binds it by roughly 0.078 eV. No negative state was found to be stable in the gap.", "Counting from the valence-band top, the study from r²SCAN's energies, in the same gap, has (+3/+2) at 2.68 eV; (+2/+1) at 3.73 eV; (+1/0) shallow, about 0.078 eV from the conduction-band bottom by a hydrogen-like model.", "At a charge of +3, it has 5 O at 1.79 to 1.98 Å. At a charge of +2, with one unpaired electron and 44% of the atoms' spin on one Ge, it has 5 O at 1.76 to 1.94 Å, and one Ge atom has moved 1.4 Å away from it. At a charge of +1, it has 5 O at 1.77 to 1.98 Å, and one Ge atom has moved 1.4 Å away from it.", "At a charge of +3 at least one starting structure didn't settle, or rearranged the whole cell, and is left out. No run was made at a charge of 0, so a deeper state there isn't ruled out. No run was made at a negative charge, since the search stops where PBEsol shows no level of the defect's own for more electrons, so such a state isn't ruled out. No search was made for a distortion that traps its electron on the host's atoms, and one so light is taken to stay free.", "A shallow level's depth isn't the hybrid's own, since the model takes its mass and permittivity from the study in r²SCAN. In the study in r²SCAN, one electron traps itself in the perfect crystal by perhaps 0.25 eV, which is more than a shallow level here binds it. So it may trap itself beside the defect too, and that level be deeper. HSE06 often makes so wide a gap too narrow, by a few tenths of an eV or, in the widest, by over 2 eV, so levels may lie further from one edge or both than is given, and one just inside the true gap may be missed."], "on_the_method": {"known_error": "This sort of defect wasn't checked systematically, but donors' levels deeper than 0.1 eV were 0.3 eV from measured ones on average, and anion vacancies' 0.5 eV."}}, "run_times": {"this_property": ["Our DFT code, r²SCAN single point (32 atoms, 36 k-points): 13 s on 16 vCPUs (Intel Xeon).", "Our DFT code, HSE06 single point with band energies (32 atoms, 18 k-points, bands at 1 k-point): 76 s on 16 vCPUs (Intel Xeon).", "Our DFT code, r²SCAN single point with band energies (32 atoms, 60 k-points, bands at 4 k-points): 10 s on 16 vCPUs (Intel Xeon).", "Our DFT code, r²SCAN DFPT Γ-point phonons, permittivity and Born charges with their ground state (32 atoms, 36 k-points, further k-points of its own for the field's response): 1.8 min on 16 vCPUs (AMD EPYC).", "pydefect, finite-size charge corrections, 13 runs: 2 to 3 s each on 4 vCPUs, summing to 27 s.", "Its runs, timed or not, include those on the perfect crystal, and the semilocal search for the defect's structures."]}}